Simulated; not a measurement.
{"title": "HF splitting its H–F bond, from starts over Zr and O, on fluorinated monoclinic ZrO₂(001), with 7.5 bridging F per nm²", "sort": "an etchant's dissociation", "process": "chemical etching, by neutral molecules or atoms in a vacuum, with no ions, light or solvent", "equation": "the surface + HF(g) → F (on 1 Zr) + H (on 1 O)", "notation": "A star marks an atom that is bound to the rest of the solid, a dot a dangling bond, and (g) one molecule or atom in the gas.", "surface": "fluorinated monoclinic ZrO₂(001), with 7.5 bridging F per nm².", "molecules": ["HF, hydrogen fluoride"], "series": [{"series": "A molecule parts over two of the surface's atoms (the proton's relay: none; the surface: fluorinated monoclinic ZrO₂(001), with 7.5 bridging F per nm²; the atoms to which its halves are drawn: Zr and O)", "what_changes": "the etchant", "here": "HF"}, {"series": "A molecule parts over two of the surface's atoms (the etchant: HF; the proton's relay: none; the atoms to which its halves are drawn: a cation and O)", "what_changes": "the surface and its site", "here": "fluorinated monoclinic ZrO₂(001), with 7.5 bridging F per nm²; Zr and O"}], "method": {"slab": "The slab was cut from the bulk crystal, with 4 trilayers, of which the lowest is held. Water was split on it, at places that were sought with the learned potential PET-MAD and ranked in r²SCAN+rVV10, and each OH was then replaced by F. Its back has the same ending, which is held too. For this record DFT relaxed all but the 28 held atoms of the slab's 104 (Zr₃₂O₅₆F₁₆), in a periodic cell of 10.26 by 10.46 Å at 90° (1.07 nm²) that is 27.5 Å high. The cell's sides and the held atoms' places were set beforehand, with our DFT code, another plane-wave PAW code.", "dft": "Plane-wave PAW DFT in VASP 6.6.1, with a cutoff of 500 eV, the Γ point alone, Gaussian smearing of 0.01 eV and a dipole correction. Each gas is one molecule in a box, at the same cutoff. The PAW datasets are VASP's F_GW_new, H_GW, O_GW_new and Zr_sv_GW, whose projectors are applied in real space on slabs. Structures were converged on r²SCAN+rVV10's own forces, to 0.03 eV/Å unless a doubt says otherwise, by our optimiser, in which a learned potential only chooses the next point. Each energy is then a single point from a fresh start, with its total moment held at a whole number. Where a closed shell on a slab had orbitals that polarise easily, or a narrow gap, a start with opposed moments was tried too, and a triplet if that won, if the gap was narrow or, in r²SCAN+rVV10, if one atom had filled and empty levels close together. A molecule with a small gap was tried at other total moments. Other methods began from r²SCAN+rVV10's moments, and on a slab kept an open shell's total. The lowest state is given, and that search can miss a lower one. The values in HSE06-D3(BJ), rev-vdW-DF2 and RPBE are such single points on r²SCAN+rVV10's structures, and not those methods' own minima or saddles. RPBE has no dispersion term, so can put a state that dispersion binds, as it does a large adsorbed molecule, far too high. Short launches in RPBE start each run, seed its spins, and print the charges of r²SCAN+rVV10's orbitals, which they then hold still. Their energies and forces, of which VASP can warn, aren't used. HSE06's exact exchange is on VASP's coarser grid (PRECFOCK = Fast), which by an estimate puts about 1% of such cases off by 0.02 to 0.05 eV, or over 10% of a small value.", "search": "Paths were searched with the potential PET-MAD (PET-MAD-S 1.6, learned from r²SCAN without spin), with D3(BJ) added. From 3 choices of reacting atoms it relaxed 99 poses with the bonds half made, tried to climb from 7 of them to saddles, and drove the bonds from 10 other starts, and found 10 paths, repeats included. The choices were of these sorts: over two bonded atoms; over two atoms that aren't bonded. One of the lowest paths was then tried in DFT. A lower path, or another reaction altogether, may exist. Any barrier between the gas and the path's start wasn't searched for in DFT. Beside those counts, a second search from 25 new starts, with another learned potential, offered DFT two further paths.", "zero_point_terms": "They are harmonic, from the vibrations of 10 atoms at and around the reacting bonds, with all the others held. DFT's are from central differences of 0.03 Å, which soften the turning of an X–H, so that a free H₂'s or HF's reads up to about 200i cm⁻¹. "}, "known_errors": ["This sort of step hasn't been checked against measurements. Where 17 saddles from the same search were set against experiments, mostly for small molecules on silicon and metals, r²SCAN+rVV10's energy from the gas was off by 0.38 eV on average (70% of their mean size), and too low in 16. These checks, and any counts of repeated searches, are from calculations in our DFT code, another code. The quickest 26 of 28 steps that were searched afresh in both codes had the same sort of outcome, though in one a search found only a part of the path. Their r²SCAN+rVV10 barriers and other energies differed by a mean 0.018 eV (under 2%), and by at most 0.05 eV but for two reaction energies (0.13 and 0.28 eV), whose searches probably found different products. The other 2 weren't compared.", "In a random 44 steps with a whole barrier, a harder search from another seed moved that by a mean 0.04 eV (3%), and lowered no highest saddle by over 0.05 eV, but in two it found only a barrier 0.3 or 0.5 eV (5 or 48%) higher. Of eight with a partial or stray path, it lowered one by 1.05 eV (75% of those barriers' mean). Of 11 with no barrier, it gave a saddle in one. ", "Energies are electronic ones, extrapolated to no smearing, with no zero-point, thermal or entropy terms and no spin–orbit coupling. They hold for this slab and coverage, and the slab's size wasn't varied for this case."], "reacting_bonds": {"mechanism_searched": "The molecule's F is drawn towards Zr, but may end elsewhere. Its H is drawn towards O, but may end elsewhere.", "site_and_mechanism": "over two bonded atoms", "bonds_to_break": ["F105–H106"], "pairs_that_the_search_drew_together": ["Zr89–F105", "O97–H106"]}, "outcome": "No barrier was found along this path. DFT followed it downhill to the reacted state. It starts 0.19 eV below the reactants apart, with the gas's nearest atom 2.4 Å from one of the surface's.", "values": [{"quantity": "barrier from the path's start to its end", "definition": "No saddle was found, in r²SCAN+rVV10. The other methods didn't test that.", "eV": {"r²SCAN+rVV10": 0.0}}, {"quantity": "reaction energy", "definition": "The energy of the path's end less that of the reactants apart. It's negative where the step releases energy. The product is the minimum in which this path ends, and may not be the lowest.", "eV": {"r²SCAN+rVV10": -1.52, "HSE06-D3(BJ)": -1.41, "rev-vdW-DF2": -1.33, "RPBE": -0.87}, "agreement": "The slab's 3 methods with dispersion agree on the sign, and span 0.19 eV, or 12% of r²SCAN+rVV10's value. RPBE, without dispersion, has the same sign as r²SCAN+rVV10.", "zero_point_term_to_add_eV": {"r²SCAN+rVV10": 0.1}}], "notes": ["A separate search over sites and conformers found no product of this equation alone that lies more than 0.05 eV below this path's."], "states": {"about": "All of these are r²SCAN+rVV10's, unless a key names another method. An atom's number is its place in the cell, and a bonded neighbour is any atom within about 1.3 times the sum of the covalent radii, which at a saddle can be a mere contact. Energies count from the surface before the step, with any arriving gas far away. Stiff vibrations are the harmonic ones above 1300 cm⁻¹, of the atoms around the reacting bonds alone. A slab's gap and edges are those of the whole thin slab at its k-points, surface states and underside included, so they aren't the material's own. Where a molecule has no bound empty level, its LUMO is a state of its box. The dipole is the whole cell's, and is positive where its positive end is on top. Bader's charges are from VASP's smooth valence density, in basins that critic2 found, and in tests lay up to 0.23 e from those of our DFT code (about 6% of Si's, and 10% of H's). ", "in_order": [{"state": "the surface before the step", "is": "a minimum", "bonded_neighbours_Å": {"Zr89": "O97 1.93, O81 2.05, O77 2.11, O73 2.18, F102 2.11, F94 2.14", "O97": "Zr89 1.93, Zr87 1.97"}, "bader_charges_e": {"Zr89": 2.67, "O97": -1.17}, "gap_eV": {"r²SCAN+rVV10": 4.43, "HSE06-D3(BJ)": 5.55}, "band_edges_from_the_vacuum_eV": {"r²SCAN+rVV10": {"highest_filled": -8.13, "lowest_empty": -3.71}, "HSE06-D3(BJ)": {"highest_filled": -8.92, "lowest_empty": -3.36}}, "dipole_e_Å": 0.01}, {"state": "the arriving gas", "is": "a molecule of HF", "lengths_Å": {"F105–H106": 0.92}, "stiff_vibrations_per_cm": [4055], "bonded_neighbours_Å": {"F105": "H106 0.92", "H106": "F105 0.92"}, "bader_charges_e": {"F105": -0.77, "H106": 0.77}, "homo_lumo_gap_eV": {"r²SCAN+rVV10": 9.72, "HSE06-D3(BJ)": 10.73}}, {"state": "the path's start", "is": "no minimum, but the point from which DFT's free relaxation began, as the potential's search placed it", "energy_eV": -0.19, "lengths_Å": {"F105–H106": 0.92, "Zr89–F105": 4.26, "O97–H106": 2.37}}, {"state": "the path's end", "is": "a minimum", "energy_eV": -1.52, "lengths_Å": {"F105–H106": 2.23, "Zr89–F105": 1.93, "O97–H106": 0.97}, "stiff_vibrations_per_cm": [3752], "bonded_neighbours_Å": {"Zr89": "F105 1.93, F94 2.11, F102 2.12, O81 2.06, O97 2.14, O77 2.24, O73 2.33", "O97": "H106 0.97, Zr87 2.10, Zr89 2.14", "F105": "Zr89 1.93", "H106": "O97 0.97"}, "bader_charges_e": {"Zr89": 2.77, "O97": -1.31, "F105": -0.7, "H106": 0.67, "sum over the atoms from the gas": -0.03}, "gap_eV": {"r²SCAN+rVV10": 4.41, "HSE06-D3(BJ)": 5.54}, "dipole_e_Å": -0.02}]}, "structures": {"about": "Positions in Å of the reacting groups and the atoms that hold them, with the vacuum along +z. The minima and saddles are r²SCAN+rVV10's. The slab is periodic in its plane, so two bonded atoms may be printed a cell apart.", "the path's start": "O73 2.75 1.30 13.72; O77 3.19 -1.26 14.00; O81 5.12 1.66 14.74; Zr87 1.69 2.80 15.10; Zr89 3.76 0.26 15.36; F94 5.42 -0.98 15.84; O97 2.52 1.45 16.30; F102 2.76 -1.20 16.49; F105 2.98 1.07 19.46; H106 2.57 1.30 18.67", "the path's end": "O73 2.72 1.31 13.81; O77 3.23 -1.27 14.04; O81 5.11 1.64 14.69; Zr87 1.63 2.85 14.96; Zr89 3.85 0.26 15.55; F94 5.44 -1.11 15.75; O97 2.21 1.38 16.35; F102 2.71 -1.26 16.51; F105 4.52 0.79 17.29; H106 2.45 1.61 17.25"}, "run_times": ["search for the step's paths with the learned potential PET-MAD and D3(BJ) (106 atoms): 1,220 s on 16 vCPUs (AMD EPYC).", "starts for a second search with the learned potential PET-MAD and D3(BJ) (106 atoms): 532 s on 8 vCPUs (AMD EPYC).", "searches for saddles and their ends with a learned potential, and not DFT (106 atoms): 12 s on one shared H100.", "single points on a second search's paths with the learned potential PET-MAD and D3(BJ) (106 atoms): 85 s on 4 vCPUs (AMD EPYC).", "r²SCAN+rVV10 relaxation in VASP, with the learned potential PET-MAD choosing the steps, 4 runs (104 to 106 atoms): 278 to 1,803 s each on 32 vCPUs (AMD EPYC, Intel Xeon).", "r²SCAN+rVV10 single point in VASP, after a rough start in RPBE, 6 runs (104 to 106 atoms): 287 to 386 s each on 32 vCPUs (AMD EPYC, Intel Xeon).", "r²SCAN+rVV10 relaxation of a molecule in VASP, with the learned potential PET-MAD choosing the steps (2 atoms): 112 s on 8 vCPUs (AMD EPYC).", "r²SCAN+rVV10 single point of a molecule in VASP, after a rough start in RPBE (2 atoms): 94 s on 8 vCPUs (AMD EPYC).", "r²SCAN+rVV10 search for saddles and their ends in VASP, with the learned potential PET-MAD choosing the steps (106 atoms): 1,258 s on 32 vCPUs (AMD EPYC).", "search for the lowest product with the learned potential PET-MAD and D3(BJ) (106 atoms): 230 s on 16 vCPUs (Intel Xeon).", "rev-vdW-DF2 single point of a molecule in VASP, after a rough start in RPBE (2 atoms): 34 s on 8 vCPUs (AMD EPYC).", "RPBE single point of a molecule in VASP, after a rough start in RPBE (2 atoms): 20 s on 8 vCPUs (AMD EPYC).", "HSE06-D3(BJ) single point of a molecule in VASP, after a rough start in RPBE (2 atoms): 30 s on 8 vCPUs (AMD EPYC).", "rev-vdW-DF2 single point in VASP, after a rough start in RPBE, 2 runs (104 to 106 atoms): 241 to 313 s each on 16 vCPUs (AMD EPYC).", "RPBE single point in VASP, after a rough start in RPBE, 2 runs (104 to 106 atoms): 212 to 272 s each on 16 vCPUs (AMD EPYC).", "HSE06-D3(BJ) single point in VASP, after a rough start in RPBE, 2 runs (104 to 106 atoms): 719 to 886 s each on 32 vCPUs (AMD EPYC, Intel Xeon).", "r²SCAN+rVV10 force constants by finite differences in VASP, 2 runs (104 to 106 atoms): 4,120 to 4,323 s each on 32 vCPUs (AMD EPYC, Intel Xeon).", "r²SCAN+rVV10 force constants by finite differences in VASP (2 atoms): 263 s on 8 vCPUs (AMD EPYC)."]}